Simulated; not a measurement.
{"defect": "La in place of Hf", "place": "2.8 Å from the electrode's outer plane at interface 1", "stack": "monoclinic HfO₂(010) between TiN(001) electrodes", "series": ["La in place of the oxide's cation, in a stack of monoclinic HfO₂(010) between TiN(001) electrodes, by its depth", "Impurities in place of the oxide's cation at interface 1, in a stack of monoclinic HfO₂(010) between TiN(001) electrodes, by the element", "La in place of the oxide's cation at the interface, for monoclinic HfO₂ between electrodes, by the electrode"], "model": "The clean cell has 288 atoms and an area of 107 Å², with sides of 10.6 and 10.7 Å. It repeats the electrode and the oxide with no vacuum, so it's a shorted capacitor with two interfaces, whose outer planes of metal are 21.5 Å apart. The electrode is 5 atomic planes of rock-salt TiN(001). It's strained by +2.5% and −3.0% in the plane, to fit the oxide, which has r²SCAN's lattice. The oxide has its exact formula, with no further oxygen for the electrode. From interface 1 to 2, its planes of 8 cations have 12, 12, 16, 16, 16, 16, 13 and 11 O atoms before, between and after them. The electrode has drawn O outwards, so that the oxide's outer layers are rebuilt and have O vacancies of their own. The learned potential PET-MAD annealed its faces from 2200 K, with springs that kept the electrode whole and the layers from mixing. r²SCAN took the lowest of 3 such stacks, tried 14 local disturbances on it (none of the last round lowered it by over 0.06 eV), and relaxed its atoms and period. It is one model, and a real interface has many structures. ", "method": "Plane-wave PAW DFT, with waves that fade out about a cutoff of 510 eV and end at 561, a shifted 2×2×1 k-mesh and 0.2 eV of Gaussian smearing, extrapolated to none. The meta-GGA r²SCAN relaxed all the atoms. The screened hybrid HSE06, the meta-GGA LAK and the GGA PBEsol are single points on its structures. Each functional's last run had a search for lower electronic states, and a free spin unless a note says otherwise. A hybrid gives the oxide the widest gap of these, and is the least suited to the metal. The learned potential PET-MAD relaxed 12 starts at this site. r²SCAN relaxed 4 of the resulting forms. Before r²SCAN's lowest form was chosen, another learned potential relaxed 64 distortions of the best so far, and r²SCAN relaxed 1 of the new forms that it gave. The lattice is the clean stack's. Every formation energy includes r²SCAN's step to a 4×4×1 mesh, which is +0.02 eV. The oxide's band edges are its bulk's in the same functional, lined up by the potential at its inner atoms. The cell is neutral, so any charge on the defect comes from the electrodes, whose Fermi level sets it. Every value is for this cell's 9.4 × 10¹³ defects per cm², with no correction to a lone defect. Inside the oxide that density favours smaller charges, lowers a positive defect's levels and raises a negative one's. No value has vibrations or temperature.", "known_errors": "Against 10 measured barriers for electrons, in stacks with stoichiometric interfaces, HSE06 was 1.34 eV off on average (42% of their size), mostly too low. That failed our check, as it did no better between like cases than predicting no change. Against 8 measured barriers for electrons, in stacks with oxidised interfaces, HSE06 was 0.80 eV off on average (25% of their size), mostly too low. That failed our check, as it did no better between like cases than predicting no change. A defect's shift of the barrier had the measured sign in 9 of 9 cases in HSE06, as a median over sites, though 7 of those medians were under 0.1 eV. No formation energy or size of a shift was checked. Where this model's barriers differ from a real gate's, a defect inside the oxide can take another charge there, and its energy differs by about its charge times that. In r²SCAN, doubling the cell's area (at one k-point) lowered the formation energies of charged defects inside the oxide by 0.07 to 0.21 eV in HfO₂ (four cases, averaging 3.5% of their mean size) and by 0.4 to 0.5 eV in SiO₂ (three, 23%). It moved two in amorphous Al₂O₃ by −0.1 and +0.7 eV, the second of which had rebuilt the small cell's glass, and two at an interface by up to 0.06 eV. A harder search, from other random starts, agreed within 0.02 eV in 22 of 23 sampled cases, and lowered one O vacancy in a glass by 1.4 eV (23%). Both used only PET-MAD. Further starts from another learned potential lowered 5 of 50 cases by over 0.1 eV, by a median of 0.4 eV (19%) and up to 4.8, and the method says whether this case had those. No search annealed, so a lower form can still be missed, above all in a glass.", "notes": ["The clean oxide has filled states of its own in its gap, 0.6 eV under the Fermi level in r²SCAN."], "conventions": "A formation energy exchanges atoms with double hcp La and hcp Hf. A solid element has its r²SCAN structure and no spin, and a hybrid's energy for a metal is a doubtful zero. Edges and peaks count from the Fermi level, and the near atoms' places from the defect, with z rising through the oxide from interface 1 to 2. The barrier runs from the Fermi level to the oxide's conduction edge. The bands' shift fades towards a far electrode because the two are shorted. The barrier's shift follows that of the bands back to the nearer interface, and a positive one raises the electrode's effective work function. A peak is one in the density of Kohn–Sham states on the oxide's atoms near the defect, between −5 and +2.8 eV, and isn't a charge transition level. An orbital of both spins that lay wholly on those atoms would count as two states.", "the_site_in_the_clean_stack_in_r²SCAN": [{"atom": "Hf136", "bonds_angstrom": ["O 1.96", "O 2.08", "O 2.11", "O 2.16", "O 2.21", "O 2.25", "O 2.78"], "bader_charge": 2.73}], "formation_energy_eV": {"HSE06": -0.22, "LAK": 0.11, "r²SCAN": -0.11, "PBEsol": -0.28}, "shift_of_that_barrier_eV": {"HSE06": 0.28, "LAK": 0.25, "r²SCAN": 0.24, "PBEsol": 0.21}, "agreement_of_the_functionals": {"formation_energy": "opposite signs, with a spread of 0.39 eV, or 217% of its mean size", "shift_of_the_barrier": "the same sign in all, with a spread of 0.07 eV, or 29% of its mean size"}, "relaxed_structure": {"r²SCAN": {"bonds_angstrom": {"La289": {"O128": 2.18, "O140": 2.38, "O141": 2.39, "O146": 2.4, "O123": 2.43, "O151": 2.49, "O126": 2.76, "N102": 2.84}}, "new_bonds_between_host_atoms_angstrom": {"O140–Hf158": 2.22}, "largest_move_of_a_host_atom_angstrom": {"within 5 Å": 0.78, "beyond": 0.1}, "near_atoms_angstrom": {"La289": [0.0, 0.0, 0.0], "O128": [0.15, -1.98, -0.9], "O140": [-1.42, 0.24, 1.89], "O141": [1.14, 1.29, 1.65], "O146": [-1.88, 1.32, -0.69], "O123": [2.31, 0.29, -0.72], "O151": [1.05, -1.43, 1.75], "O126": [0.69, 2.57, -0.7], "N102": [0.37, 0.48, -2.77], "Ti114": [0.09, -1.62, -2.87], "Hf129": [2.56, 2.15, 0.13], "Ti118": [-1.67, 0.92, -2.87], "Hf134": [-1.16, 3.25, -0.36], "Hf155": [2.27, -0.09, 2.67], "Ti113": [2.42, 0.07, -2.58], "Hf158": [-0.42, 1.89, 2.99], "N116": [-1.95, -1.16, -2.88]}}}, "other_minima_without_the_electronic_search": {"r²SCAN": [{"eV_higher": 0.14, "bonded_to": "seven O and one N"}]}, "electrons": {"HSE06": {"oxide_edges_nearest_the_defect_in_the_clean_stack_eV": {"valence": -4.67}, "those_edges_as_the_layer_of_defects_shifts_them_eV": {"valence": -4.48, "conduction": 1.2}, "peaks_that_it_adds_in_that_gap": "none found", "bader_electrons_gained_by_the_electrode": -0.42, "bader_charges": {"La289": 2.18, "O128": -1.31, "O140": -1.35, "O141": -1.36, "O146": -1.39, "O123": -1.29, "O151": -1.34}, "their_changes_from_the_clean_stack": {"O128": 0.02, "O140": -0.02, "O141": 0.02, "O146": 0.03, "O123": 0.06, "O151": 0.0}, "spin_on_the_near_atoms_muB": 0.0, "shift_of_the_oxide's_bands_eV_by_distance_from_that_interface": {"6 Å": 0.19, "9 Å": 0.19, "11 Å": 0.16, "14 Å": 0.12, "17 Å": 0.09}}, "LAK": {"oxide_edges_nearest_the_defect_in_the_clean_stack_eV": {"valence": -3.98}, "those_edges_as_the_layer_of_defects_shifts_them_eV": {"valence": -3.81, "conduction": 1.0}, "peaks_that_it_adds_in_that_gap": "none found", "bader_electrons_gained_by_the_electrode": -0.43, "bader_charges": {"La289": 2.16, "O128": -1.3, "O140": -1.35, "O141": -1.36, "O146": -1.39, "O123": -1.28, "O151": -1.34}, "their_changes_from_the_clean_stack": {"O128": 0.03, "O140": -0.01, "O141": 0.02, "O146": 0.03, "O123": 0.06, "O151": 0.01}, "spin_on_the_near_atoms_muB": 0.0, "shift_of_the_oxide's_bands_eV_by_distance_from_that_interface": {"6 Å": 0.17, "9 Å": 0.17, "11 Å": 0.15, "14 Å": 0.11, "17 Å": 0.08}}, "r²SCAN": {"oxide_edges_nearest_the_defect_in_the_clean_stack_eV": {"valence": -3.81}, "those_edges_as_the_layer_of_defects_shifts_them_eV": {"valence": -3.65, "conduction": 0.94}, "peaks_that_it_adds_in_that_gap": "none found", "bader_electrons_gained_by_the_electrode": -0.4, "bader_charges": {"La289": 2.14, "O128": -1.28, "O140": -1.33, "O141": -1.34, "O146": -1.36, "O123": -1.26, "O151": -1.32}, "their_changes_from_the_clean_stack": {"O128": 0.03, "O140": -0.02, "O141": 0.02, "O146": 0.03, "O123": 0.06, "O151": 0.01}, "spin_on_the_near_atoms_muB": 0.0, "shift_of_the_oxide's_bands_eV_by_distance_from_that_interface": {"6 Å": 0.16, "9 Å": 0.16, "11 Å": 0.14, "14 Å": 0.1, "17 Å": 0.08}}, "PBEsol": {"oxide_edges_nearest_the_defect_in_the_clean_stack_eV": {"valence": -3.33}, "those_edges_as_the_layer_of_defects_shifts_them_eV": {"valence": -3.19, "conduction": 0.79}, "peaks_that_it_adds_in_that_gap": "none found", "bader_electrons_gained_by_the_electrode": -0.36, "bader_charges": {"La289": 2.06, "O128": -1.23, "O140": -1.27, "O141": -1.28, "O146": -1.31, "O123": -1.2, "O151": -1.26}, "their_changes_from_the_clean_stack": {"O128": 0.02, "O140": -0.02, "O141": 0.03, "O146": 0.03, "O123": 0.06, "O151": 0.01}, "spin_on_the_near_atoms_muB": 0.0, "shift_of_the_oxide's_bands_eV_by_distance_from_that_interface": {"6 Å": 0.14, "9 Å": 0.14, "11 Å": 0.12, "14 Å": 0.09, "17 Å": 0.06}}}, "run_times": ["search of the defect's forms with the learned potential PET-MAD (288 atoms): 422 s on 16 vCPUs (AMD EPYC).", "relaxation with r²SCAN, 6 runs (288 atoms): 193 to 612 s each on 16 vCPUs (AMD EPYC).", "single point with r²SCAN, 4 runs (288 atoms): 371 to 1,095 s each on 32 vCPUs (AMD EPYC, Intel Xeon).", "relaxations with a learned potential, and not DFT (288 atoms): 10 s on one shared H100.", "single point with HSE06, 2 runs (288 atoms): 215 to 240 s each on one H200.", "single point with LAK, 2 runs (288 atoms): 1,003 to 1,151 s each on 32 vCPUs (AMD EPYC, Intel Xeon).", "single point with PBEsol, 2 runs (288 atoms): 452 to 746 s each on 32 vCPUs (AMD EPYC)."]}